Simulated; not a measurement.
{"formula": "SrGaH5", "space_group": "Pnma", "property": "lattice thermal conductivity", "of": {"temperature_K": 600}, "method": {"name": "the phonons' Boltzmann equation with three-phonon, four-phonon and isotope scattering, and wave-like tunnelling between branches, on forces from r²SCAN", "program": "The DFT code, phono3py 4.13 and FourPhonon 1.3, with our own scripts for the force constants", "known_error": "In our tests near 300 K, some in PBEsol, crystals that were too anharmonic for this method or had imaginary modes came out at 0.3 to 4 times the measured value."}, "notes": ["The crystal is taken as perfectly ordered, and any mixing of its elements on one kind of site, as in a solid solution, would usually lower the conductivity, and greatly if their masses differ widely.", "Wavevectors q are in the reciprocal axes of the conventional cell.", "The remaining notes are on the crystal's structure and ground state.", "The gap in r²SCAN is typically 20 to 30% too narrow, by our tests."], "caution": "Some of these results are doubtful; see the notes after them.", "values": {"conductivity_W_per_m_K": null}, "structure": {"cell": {"a": 8.53, "b": 4.708, "c": 8.775}, "sites": [["Sr", "4c", 0.0065, 0.25, 0.1839], ["Ga", "4c", 0.1647, 0.25, 0.5835], ["H", "4c", 0.023, 0.25, 0.9118], ["H", "4c", 0.2159, 0.25, 0.41], ["H", "4c", 0.479, 0.25, 0.9028], ["H", "8d", 0.2253, 0.5235, 0.6691]], "relaxed_in": "r²SCAN", "starting_structure": "a calculated one from the Materials Project"}, "ground_state": {"method": "r²SCAN", "program": "dft", "energy_above_hull_meV_per_atom": 24, "magnetic_order": "none"}, "notes_on_the_results": {"notes": ["The conductivity isn't settled, since in displacements as large as thermal motion's at 600 K the cubic forces are 30.4% of the harmonic ones, and we trust force constants of the lattice at rest only up to 30%. The fitted force constants give no imaginary phonon.", "The calculation gives its phonons a mean width of 19.7% of their frequencies, counting none as over 100%, which is too wide for the method, whose limit is 8%. That width may be the method's error, since the crystal has stiff bonds, with phonons up to 1930 cm⁻¹, and where such bonds swing, as in a molecular ion, this method can overstate four-phonon scattering. Without four-phonon scattering, whose calculated rates are unsure once they are so high, the mean width would be 6.2%. The solution itself came to 1.26 W/(m K), as a mean over directions. That and the figures below may be far off, and count as no values. In our tests, crystals that were too anharmonic mostly came out at 0.4 to 0.9 times their measured conductivities, but CuI at 4 times. The force constants were fitted to the forces in 50 randomly displaced supercells, with Born charges found by perturbation theory with r²SCAN.", "By direction, the solution came to 1.21 W/(m K) along a, 1.48 along b and 1.10 along c.", "The heat capacity is 2.45 MJ/(m³ K). In displacements as large as classical thermal motion's, the cubic forces are 30% of the harmonic ones. The strongest bonds set that figure, which says little of a loosely held atom. Over all the modes, most of which carry little heat, the phonons' widths are on average 19.7% of their frequencies, and would be 6.2% without four-phonon scattering. Four-phonon collisions make 37% of the scattering of those that carry the heat.", "Half of the heat is carried by phonons below 52 cm⁻¹, and nine tenths below 249, in a spectrum that reaches 1930 and whose widest gap runs from 1018 to 1796. Half is carried by free paths of over 3.2 nm, in modes that hold 1.5% of the heat capacity. Half is carried by phonons that are faster than 2.0 km/s, and half by those that live longer than 1.7 ps. These medians follow whichever modes still carry the heat, so more scattering can raise them.", "By frequency, in steps of 100 cm⁻¹ from zero, the shares of the heat are 80, 10, 3, 3, 0 and 2%, with 3% above 600. By branch, counted from the lowest at each wavevector, the first 6 carry 17, 18, 20, 5, 7 and 2%, and the other 78 together 31%.", "These are the 8 modes with the largest shares of the heat on this mesh of 225 wavevectors, each with its number of equivalent wavevectors, its frequency, speed and lifetime, and their joint share: branch 3 at q = (1/5, 0, 0), ×2, 29 cm⁻¹, 3.6 km/s, 8.5 ps, 4.0%; branch 3 at q = (0, 0, 1/5), ×2, 29 cm⁻¹, 3.6 km/s, 5.7 ps, 2.5%; branch 1 at q = (1/5, 0, 1/5), ×4, 23 cm⁻¹, 2.0 km/s, 9.9 ps, 2.4%; branch 3 at q = (0, 1/9, 0), ×2, 35 cm⁻¹, 4.0 km/s, 3.9 ps, 2.2%; branch 3 at q = (0, 1/9, 1/5), ×4, 42 cm⁻¹, 3.6 km/s, 2.7 ps, 2.1%; branch 3 at q = (1/5, 1/9, 0), ×4, 46 cm⁻¹, 4.0 km/s, 2.2 ps, 2.1%; branch 3 at q = (1/5, 1/9, 1/5), ×8, 51 cm⁻¹, 3.4 km/s, 1.6 ps, 1.9%; branch 3 at q = (1/5, 0, 1/5), ×4, 41 cm⁻¹, 3.5 km/s, 2.3 ps, 1.8%. The modes nearest Γ also stand for the longer waves that the mesh misses, so their shares, and those of the lowest frequencies, depend on the mesh. The four-phonon rates are sampled at random, so the lifetime and share of a mode that is scattered mostly that way can be far off.", "It would be 46% higher without four-phonon scattering, the same with one isotope of each element, and 1% lower by relaxation times, which treat every collision as resisting the flow. Tunnelling between modes gives 56% of it, or 0.71 W/(m K), which is left out of the shares of the heat above. Our own correction for the longest sound waves, which phono3py's mesh samples poorly, gives 6% of the conductivity. In grains of 100 nm, whose walls scatter every phonon, it is 1.22 W/(m K), or 97% as much. That includes 0.71 W/(m K) of tunnelling, which was calculated again with the walls' scattering added to the modes' widths. Of the heat in those grains, tunnelling aside, half is carried below 56 cm⁻¹ and nine tenths below 283, and the lowest three branches carry 53%. With tunnelling, the conductivity within such a grain is 1.15 W/(m K) along a, 1.45 along b and 1.07 along c. Tunnelling isn't calculated again for the mean values without four-phonon scattering and with one isotope of each element, but is held at 0.71 W/(m K).", "By the fitted force constants, the lowest optical mode at Γ is 62 cm⁻¹, moving the atoms mostly along b, with 95% of its kinetic energy on Sr; and the lowest mode of the waves that double the cell, at q = (0, 0, 1/2), is 36 cm⁻¹, moving the atoms mostly along b, with 68% of its kinetic energy on Sr and 29% on Ga. Under 40 cm⁻¹ the fit can be off by tens of cm⁻¹, and can hide a weak instability. A mode can be low because its atoms are heavy, so these shares needn't show which atom is held most loosely.", "At 600 K its phonons are strongly damped. Heat then also shifts their frequencies, which is left out, and can change the value by a third or more. The widths and the four-phonon share may be too high, and the conductivity too low, since the crystal has stiff bonds, with phonons up to 1930 cm⁻¹, and where such bonds swing, as in a molecular ion, this method can overstate four-phonon scattering. Hydrogen's zero-point motion is large, and its effect on the force constants is left out. In our test, r²SCAN gave LiH 1.5 times its measured conductivity, and NaH 3 times a pressed pellet's.", "A separate calculation of its harmonic spectrum, by frozen waves, found no imaginary mode at its own wavevectors."]}, "run_times": {"this_property": ["Drawing of randomly displaced supercells: 2 s on 4 vCPUs (AMD EPYC).", "r²SCAN single point, 48 runs: from 12 s (84 atoms, 2×2×2 k-mesh) to 2.0 min (140 atoms, 2×2×2 k-mesh) on 4 vCPUs, summing to 35 min.", "r²SCAN single point, 3 runs (4 k-points): from 6 s (112 atoms) to 9 s (140 atoms) on 16 vCPUs (AMD EPYC), summing to 24 s.", "r²SCAN single point, 3 runs: from 3 s (112 atoms, 2×2×2 k-mesh) to 3 s (140 atoms, 4 k-points) on one H100 GPU, summing to 9 s.", "r²SCAN DFPT permittivity and Born charges with their ground state (28 atoms, 24 k-points, further k-points of its own for the field's response): 31 s on 4 vCPUs (Intel Xeon 6975P-C).", "phono3py and FourPhonon, phonon Boltzmann transport with three-phonon scattering and randomly sampled four-phonon processes, after a fit of force constants to given forces (28 atoms, 225 three-phonon q-points): 8.1 min on 16 vCPUs (AMD EPYC).", "Together these used 4.6 vCPU-hours and 9 s of an H100."]}}